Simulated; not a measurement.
{"material": "amorphous Ta₅₄Al₂₉Ti₁₇ oxide", "nominal_atomic_percent": {"Al": 9.28, "O": 68.0, "Ta": 17.28, "Ti": 5.44}, "how_its_cells_were_made": "The learned potential PET-MAD-S 1.6 cooled 6 melts of about 99 atoms (starting temperature 4000 to 4500 K) at 88 to 99 K/ps, with its pressure corrected to DFT's, to 45% of their starting temperature, and then to 300 K in a few ps. VASP, in r²SCAN+rVV10 without spin, then relaxed each glass's atoms and volume at 0 K. Springs kept the hot anions from pairing. So fast a quench leaves more disorder than a real glass has, and the composition may really crystallise or unmix.", "cell": "Number 5 of 6. One cell's values scatter about the glass's.", "atoms_in_the_cell": {"Al": 9, "O": 68, "Ta": 17, "Ti": 6}, "structure": {"method": "A learned potential's quench, last relaxed in r²SCAN+rVV10 by our DFT code.", "cubic_cell_side_angstrom": 10.818, "positions_angstrom": {"Al": [[3.43, 8.68, 0.89], [10.76, 1.86, 6.26], [2.46, 10.54, 6.47], [4.74, 8.23, 6.38], [4.76, 2.63, 0.28], [10.36, 9.92, 4.98], [9.64, 6.03, 8.95], [7.05, 6.36, 7.97], [1.74, 7.6, 6.23]], "O": [[0.83, 0.35, 5.69], [5.14, 1.34, 3.57], [3.44, 3.79, 7.91], [5.4, 9.61, 5.53], [5.13, 6.52, 2.25], [4.59, 1.75, 9.48], [0.6, 10.29, 0.11], [0.98, 9.84, 3.4], [10.16, 1.1, 7.77], [3.01, 8.78, 6.57], [1.93, 1.64, 9.55], [6.0, 3.86, 10.61], [7.5, 8.02, 1.63], [1.93, 6.05, 6.96], [3.05, 10.8, 4.69], [9.79, 0.41, 3.69], [6.79, 9.95, 3.14], [2.07, 8.11, 10.5], [9.91, 6.44, 10.8], [4.51, 7.07, 5.06], [2.73, 2.36, 3.68], [7.19, 7.42, 4.88], [8.55, 6.25, 3.25], [3.41, 4.9, 3.62], [1.74, 10.4, 8.29], [3.39, 10.34, 0.17], [8.89, 4.1, 5.04], [5.72, 7.59, 7.71], [2.46, 7.56, 2.07], [8.3, 3.02, 0.2], [8.05, 5.11, 8.95], [8.65, 7.16, 7.7], [8.96, 3.79, 2.55], [4.57, 9.72, 8.62], [3.55, 0.92, 7.23], [3.08, 2.66, 0.82], [10.58, 2.0, 10.45], [0.28, 4.18, 1.28], [4.89, 7.98, 0.06], [7.57, 5.35, 1.17], [1.92, 7.33, 4.48], [6.28, 1.17, 6.73], [0.19, 2.47, 4.42], [8.89, 1.74, 5.81], [0.95, 1.22, 2.04], [6.58, 9.98, 0.01], [9.76, 8.53, 3.97], [6.85, 5.42, 6.5], [4.2, 9.19, 2.6], [6.4, 4.25, 3.79], [6.95, 7.18, 9.78], [1.74, 4.32, 9.82], [10.01, 9.63, 9.13], [10.64, 8.51, 1.49], [1.13, 2.99, 6.8], [7.44, 9.79, 8.25], [9.05, 9.96, 6.28], [0.27, 8.59, 6.26], [6.14, 3.47, 8.06], [0.13, 6.24, 2.78], [4.72, 3.2, 5.57], [7.7, 1.78, 2.79], [5.14, 3.49, 1.95], [7.94, 1.72, 8.79], [0.04, 7.41, 8.7], [10.56, 4.76, 8.25], [8.98, 10.78, 1.18], [6.15, 1.58, 0.89]], "Ta": [[4.69, 2.56, 7.35], [4.43, 3.18, 3.71], [1.36, 3.0, 0.22], [0.26, 0.6, 9.31], [4.8, 10.35, 3.95], [7.19, 0.11, 1.56], [0.29, 8.35, 10.39], [7.14, 3.38, 1.59], [3.39, 0.28, 9.31], [3.64, 6.71, 3.49], [1.55, 4.46, 7.85], [7.51, 5.35, 4.79], [6.37, 6.85, 0.85], [9.15, 2.4, 4.01], [9.72, 5.41, 1.68], [7.92, 0.66, 7.29], [6.1, 8.92, 9.3]], "Ti": [[8.05, 8.07, 3.52], [0.82, 7.9, 3.04], [7.4, 3.45, 9.38], [9.67, 8.66, 7.54], [10.67, 10.52, 1.93], [1.51, 1.08, 3.82]]}}, "density": {"method": "The volume that VASP's r²SCAN+rVV10 gave after the learned potential's quench.", "known_error": "It was 4% from the measured density (root mean square) in 45 oxide glasses and dense films.", "g_per_cm3": 6.16}, "thermal_conductivity": {"method": "Calculated by the harmonic theory of Allen and Feldman, in r²SCAN+rVV10 without spin, by our plane-wave PAW DFT code. That relaxed the cell's atoms again at its volume, to 0.003 eV/Å, and found its force constants by perturbation theory, at 500 eV and Γ. They were interpolated to 4×4×4 wavevectors, with the long-ranged forces of the Born charges. A mode's diffusivity sums its couplings to the others by the heat flux, and we gave that sum's delta function a Gaussian's standard deviation of 1.2 meV, which is four spacings of the lower half of the modes. The modes have Bose–Einstein statistics, and the structure is frozen at every temperature. Anharmonicity, the long free paths of sound waves, any electrons' heat and a film's interfaces are left out.", "known_error": "It usually reads low, and it failed its check on films. For about 55 bulk oxide glasses at room temperature, it gave a median 0.8 of the measured value, and 0.65 to 1.1 for eight in ten. About a quarter of those were measured as diffusivities, which we multiplied by our own heat capacities. For 19 oxide and nitride films the median was 0.8 too, but that range was 0.5 to 1.6, and it predicted the changes between one laboratory's films no better than assuming none. In–Zn and In–Ga–Zn oxides read 0.45 to 0.75, and no oxide of Hf or Zr could be checked. Other temperatures are nearly unchecked, and the cold values can be much lower still, as Si₃N₄'s was at 100 K.", "at_300_k_w_per_m_k": 0.789, "along_x_y_and_z_at_300_k_w_per_m_k": [0.776, 0.768, 0.825], "by_temperature_w_per_m_k": {"100 K": 0.36, "150 K": 0.516, "200 K": 0.634, "250 K": 0.723, "300 K": 0.789, "400 K": 0.877, "500 K": 0.928, "600 K": 0.96}}, "dielectric_response": {"method": "Perturbation theory in r²SCAN+rVV10 by our DFT code, on a shifted 2×2×2 mesh, with the ions' part from the harmonic modes at Γ. One soft mode can dominate that part in a cell.", "known_error": "These weren't themselves checked against measurements. In 356 oxide cells both constants were a median 2% above those of a method in VASP, whose static constant erred by about 25% against measured oxides. That one was 1.6 to 1.8 times too high for five of nine films with much La or Zr, and only 0.4 to 0.6 of the four highest measured constants, those of Nb₂O₅, SrTa₂O₆, LaLuO₃ and a bismuth borate.", "electronic_dielectric_constant": 4.11, "static_dielectric_constant": 15.8, "mean_born_charges_e": {"Al": 3.34, "O": -2.31, "Ta": 5.77, "Ti": 4.82}}, "run_times": ["r²SCAN+rVV10 relaxation, perturbation theory with a field and Allen–Feldman sums in our DFT code (100 atoms): 478 s on 16 vCPUs (AMD EPYC)."]}